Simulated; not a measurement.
{"formula": "ScSI", "space_group": "Pmmn", "property": "band gap", "method": {"name": "HSE06, without phonons or spin–orbit coupling, but for the values that name the coupling", "program": "dft", "known_error": "In our tests on 150 semiconductors to which it gave 1 to 4 eV, HSE06 missed the measured gap by 0.3 eV on average, and was up to about 1 eV too narrow in ionic ones."}, "notes": ["HSE06's band edges were sought on its k-mesh, at points where the ground state's bands lie at or near their edges, and where its own levels pointed to a narrower gap. So a place that symmetry doesn't fix is usually taken from those bands, and is only rough.", "The change that spin–orbit coupling makes to the gap is from HSE06 made self-consistent with it.", "In our tests on 16 gaps under 4 eV, HSE06 with the coupling was 0.2 eV narrower than measured on average, and it can be 1 eV narrower in an ionic crystal.", "Coordinates of k are in the reciprocal axes of the conventional cell."], "values": {"band_gap_eV": 2.64, "gap_type": "indirect", "valence_top_at": "Γ", "conduction_bottom_at": "near k = (0.25, 0, 0.5)", "least_direct_gap_eV": 2.74, "least_direct_gap_at": "Γ", "band_gap_with_spin_orbit_eV": 2.47, "least_direct_gap_with_spin_orbit_eV": 2.57}, "structure": {"origin_choice": 2, "cell": {"a": 3.901, "b": 5.07, "c": 8.939}, "sites": [["Sc", "2a", 0.25, 0.25, 0.1122], ["S", "2b", 0.25, 0.75, 0.0767], ["I", "2b", 0.25, 0.75, 0.6512]], "relaxed_in": "r²SCAN+rVV10", "starting_structure": "a calculated one, made by putting other elements into a structure from the Materials Project or the Crystallography Open Database and relaxing it with the learned potential PET-OMat"}, "ground_state": {"method": "r²SCAN+rVV10", "program": "dft", "energy_above_hull_meV_per_atom": 0, "band_gap_eV": 1.99, "band_gap_with_spin_orbit_eV": 1.84, "magnetic_order": "none"}, "run_times": {"this_property": ["HSE06 single point with band energies, 2 runs (6 atoms): 12 s (30 k-points, bands at 2 k-points) and 15 s (64 k-points, bands at 5 k-points) on 16 vCPUs (AMD EPYC).", "HSE06+SOC single point with band energies (6 atoms, 30 k-points, bands at 2 k-points): 43 s on 16 vCPUs (AMD EPYC).", "Together these used 19 vCPU-minutes."]}}